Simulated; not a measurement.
{"formula": "NaPd3Si2", "space_group": "Imm2", "property": "Seebeck coefficient against doping and temperature", "of": {"carriers": "holes"}, "method": {"name": "Boltzmann equation at a constant relaxation time, on r²SCAN's bands with spin–orbit coupling", "program": "The DFT code and BoltzTraP2 26.3.1", "known_error": "In our tests on six undoped semimetals at 300 K, it had the wrong sign in four, and missed the measured coefficients by 9 to 177 μV/K. In later tests with the DFT code on ScAs and WSi₂, whose bands overlap by over 1 eV, it had the right signs, and missed their small coefficients by up to 7 μV/K. Our only test on a doped crystal whose bands overlap by over 0.1 eV in r²SCAN was Cu₃SbSe₄, which is really a semiconductor, and there it missed measured coefficients by up to 340 μV/K."}, "notes": ["Each mass is that of one parabolic band with as many holes and the same conductivity or Seebeck coefficient. Those are of the holes alone, and count the undoped crystal's own among them.", "The values without an axis are for grains of all orientations side by side.", "While one sign of carrier conducts, the coefficient depends on how the relaxation time changes with energy, and not on its length. The second set of values has scattering in proportion to the density of states, which in doped crystals missed measurements by more, nearly always falling short, and sometimes had the wrong sign. Among undoped semimetals it had the measured sign in CoSi, NbP, NbAs, TaAs and ScAs, but on r²SCAN's bands not in Fe₂VAl.", "Doping only moves the Fermi level in the static crystal's bands, which is crude at 10²¹ per cm³. Phonon drag and polarons are left out, and whether the crystal can be so doped or so heated isn't calculated."], "caution": "Some of these results are doubtful; see the notes after them.", "structure": {"cell": {"a": 7.06, "b": 9.747, "c": 5.695}, "sites": [["Na", "2a", 0, 0, 0], ["Na", "2b", 0, 0.5, 0.4355], ["Pd", "4c", 0.2159, 0, 0.4843], ["Pd", "8e", 0.2008, 0.2494, 0.2281], ["Si", "4d", 0, 0.1906, 0.5551], ["Si", "4d", 0, 0.3453, 0.9216]], "relaxed_in": "r²SCAN", "starting_structure": "a calculated one from the Materials Project"}, "values": {"net_doping_per_cm3": [1e+18, 1e+19, 1e+20, 1e+21], "seebeck_coefficient_microvolt_per_K": {"300 K": [-9, -9, -9, -8], "600 K": [-14, -14, -14, -15], "900 K": [-18, -18, -19, -20]}, "seebeck_coefficient_with_scattering_by_density_of_states_microvolt_per_K": {"300 K": [-13, -13, -14, -13], "600 K": [-17, -17, -18, -22], "900 K": [-20, -20, -21, -27]}, "seebeck_coefficient_by_axis_microvolt_per_K": {"a": {"300 K": [-17, -17, -18, -23], "600 K": [-32, -32, -32, -39], "900 K": [-40, -41, -41, -46]}, "b": {"300 K": [-10, -10, -10, -7], "600 K": [-16, -16, -17, -16], "900 K": [-22, -22, -23, -26]}, "c": {"300 K": [0, 0, 0, 2], "600 K": [3, 3, 3, 3], "900 K": [5, 5, 5, 4]}}, "conductivity_over_relaxation_time_1e18_per_ohm_m_s": {"300 K": [190, 190, 190, 180], "600 K": [200, 190, 190, 180], "900 K": [190, 190, 190, 180]}, "conductivity_over_relaxation_time_by_axis_1e18_per_ohm_m_s": {"a": {"300 K": [170, 170, 170, 140], "600 K": [170, 170, 170, 140], "900 K": [170, 170, 170, 150]}, "b": {"300 K": [210, 210, 210, 190], "600 K": [210, 210, 210, 190], "900 K": [210, 210, 210, 200]}, "c": {"300 K": [200, 200, 200, 200], "600 K": [200, 200, 200, 200], "900 K": [200, 200, 200, 200]}}, "undoped_seebeck_coefficient_microvolt_per_K": {"300 K": -9, "600 K": -14, "900 K": -18}, "undoped_seebeck_coefficient_with_scattering_by_density_of_states_microvolt_per_K": {"300 K": -13, "600 K": -17, "900 K": -20}, "undoped_seebeck_coefficient_by_axis_microvolt_per_K": {"a": {"300 K": -17, "600 K": -32, "900 K": -40}, "b": {"300 K": -10, "600 K": -16, "900 K": -22}, "c": {"300 K": 0, "600 K": 3, "900 K": 5}}, "undoped_conductivity_over_relaxation_time_1e18_per_ohm_m_s": {"300 K": 190, "600 K": 200, "900 K": 190}, "undoped_conductivity_over_relaxation_time_by_axis_1e18_per_ohm_m_s": {"a": {"300 K": 170, "600 K": 170, "900 K": 170}, "b": {"300 K": 210, "600 K": 210, "900 K": 210}, "c": {"300 K": 200, "600 K": 200, "900 K": 200}}, "undoped_carriers_of_each_sign_per_cm3": {"300 K": 1.2e+21, "600 K": 1.3e+21, "900 K": 1.4e+21}, "fermi_level_below_the_valence_band_top_eV": {"300 K": [0.52, 0.52, 0.53, 0.6], "600 K": [0.52, 0.52, 0.53, 0.6], "900 K": [0.52, 0.52, 0.53, 0.6]}, "conductivity_mass_in_electron_masses": {"300 K": [0.43, 0.43, 0.44, 0.49], "600 K": [0.45, 0.45, 0.45, 0.51], "900 K": [0.47, 0.48, 0.48, 0.55]}, "seebeck_mass_in_electron_masses": {"300 K": [0.73, 0.73, 0.77, 1.0], "600 K": [0.74, 0.75, 0.76, 0.85], "900 K": [0.72, 0.72, 0.72, 0.74]}, "overlap_of_these_bands_eV": 0.91}, "ground_state": {"method": "r²SCAN", "program": "dft", "energy_above_hull_meV_per_atom": 0, "magnetic_order": "none"}, "notes_on_the_results": {"notes": ["The undoped crystal's own electrons and holes change the coefficient by 10 μV/K or more up to 10²¹ per cm³ at 300 K, up to 10²¹ at 600 K and up to 10²¹ at 900 K, and the second set's often at heavier doping and lower temperature too. Those values, of which some even have their sign reversed, hang on the overlap, and on giving electrons and holes the same relaxation time. HSE06 gives these bands no gap.", "The bands have an overlap of 0.91 eV, against an overlap of 0.89 eV without spin–orbit coupling. A narrow gap or an overlap can change much with the method, and these results with it.", "Within 0.3 eV of their top, the valence bands have maxima at a point near k = (0.2, 1, 0.32) (4 valleys). Here k is in the reciprocal axes of the conventional cell. Valleys with a barrier of under 15 meV between them count as one.", "BoltzTraP2 interpolated the bands from 763 k-points that symmetry leaves distinct, and misses further points in and around the overlap by about 7 meV.", "If the real crystal has a gap, even HSE06 may leave it too narrow or closed, since the structure was relaxed without one, which can move the bonds that set it.", "The undoped values hang on the overlap, and the coefficient above all on the assumption that electrons and holes have the same relaxation time.", "No doping that was calculated gives the coefficient the carriers' own sign, so they have no power factor."]}, "run_times": {"this_property": ["r²SCAN+SOC single point with band energies, 4 runs (12 atoms, 288 k-points): from 43 s (bands at 38 k-points) to 4.8 min (bands at 238 k-points) on 16 vCPUs, summing to 8.5 min.", "BoltzTraP2, band interpolation and Boltzmann transport (12 atoms, 18 bands, 763 irreducible k-points): 21 s on 4 vCPUs (AMD EPYC).", "BoltzTraP2, band interpolation and search for valleys (12 atoms, 18 bands, 763 irreducible k-points): 14 s on 4 vCPUs (AMD EPYC).", "Together these used 2.3 vCPU-hours."]}}